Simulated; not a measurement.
{"formula": "NbNi9In2", "space_group": "P4/mmm", "property": "Bader charges", "method": {"name": "r²SCAN, with Bader's analysis of the density", "program": "our DFT code", "known_error": "In our tests on over 100 crystals, our DFT code's and VASP's mean charges of an element differed by 0.01 e in the median, and by about 0.3 e at most, in perchlorates, where our DFT code's match a calculation with all the electrons."}, "notes": ["Sites are numbered by element in the order of the structure's list, and are given only where an element's atoms differ by 0.05 e or more.", "A Bader charge is not an oxidation state: in a salt it's usually smaller, and in an alloy it also counts how the atoms share the space.", "Our own script averages the atoms' charges, and gives any maximum of the density on a bond between two like atoms of a non-metal or metalloid to those atoms.", "Electrons between the atoms, as in an electride, count as an atom's unless the density has a maximum there."], "caution": "The crystal's structure or ground state is in some doubt; see the notes after the results.", "values": {"mean_charges_e": {"Nb": 1.28, "Ni": -0.26, "In": 0.54}, "charges_of_unlike_sites_e": {"Ni1": -0.37, "Ni2": -0.18, "Ni3": -0.2, "Ni4": -0.31}, "mean_basin_volumes_Å3": {"Nb": 12.1, "Ni": 12.0, "In": 14.1}}, "structure": {"cell": {"a": 3.677, "c": 10.996}, "sites": [["Nb", "1a", 0, 0, 0], ["Ni", "1c", 0.5, 0.5, 0], ["Ni", "2e", 0, 0.5, 0.5], ["Ni", "2h", 0.5, 0.5, 0.3318], ["Ni", "4i", 0, 0.5, 0.1595], ["In", "2g", 0, 0, 0.3322]], "relaxed_in": "r²SCAN", "starting_structure": "a calculated one, made by putting other elements into a structure from the Materials Project or the Crystallography Open Database and relaxing it with the learned potential PET-OMat"}, "ground_state": {"method": "r²SCAN", "program": "our DFT code", "energy_above_hull_meV_per_atom": 19, "magnetic_order": "ferromagnetic", "kind_of_order_is_decided_in_this_method": false}, "notes_on_the_results": {"notes": ["The remaining notes are on the crystal's structure and ground state.", "The magnetic order is undecided, since the lowest states are too close to rank with confidence. DFT often gives a metal weak moments that the real one lacks, so this one's may not be real."]}, "run_times": {"this_property": ["Our DFT code, r²SCAN single point with Bader charges (12 atoms, 784 k-points, spin-polarised): 48 s on 16 vCPUs (AMD EPYC)."]}}